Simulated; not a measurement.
{"formula": "BaAgZnBi2", "space_group": "I-4m2", "property": "plasma frequency and Fermi velocity", "method": {"name": "r²SCAN+rVV10", "program": "The DFT code and BoltzTraP2 26.3.1", "known_error": "In our tests on 28 metals, its plasma frequencies missed the measured ones by 13% in the median and were mostly too high, most of all in the magnets Fe and FeSn, at 1.7 and 2.6 times the measured."}, "notes": ["BoltzTraP2 interpolated the bands from 338 irreducible k-points. The sums over the Fermi surface are at 300 K, without spin–orbit coupling. The plasma frequency is Drude's, unscreened. All electrons are taken to have one mean free path λ, which isn't calculated. Correlations that make electrons heavier are left out."], "values": {"plasma_frequency_eV": 3.67, "rms_fermi_velocity_1e5_m_per_s": 6.54, "resistivity_times_mean_free_path_1e-16_ohm_m2": 25.3, "lowest_plasma_frequency_eV": 3.11, "highest_plasma_frequency_eV": 4.59, "resistivity_times_mean_free_path_along_best_axis_1e-16_ohm_m2": 18.1, "resistivity_times_mean_free_path_along_worst_axis_1e-16_ohm_m2": 31.6}, "structure": {"cell": {"a": 4.624, "c": 13.519}, "sites": [["Ba", "2a", 0, 0, 0], ["Ag", "2c", 0, 0.5, 0.25], ["Zn", "2d", 0, 0.5, 0.75], ["Bi", "4e", 0, 0, 0.3749]], "relaxed_in": "r²SCAN+rVV10", "starting_structure": "a calculated one from the Alexandria database"}, "ground_state": {"method": "r²SCAN+rVV10", "program": "dft", "energy_above_hull_meV_per_atom": 95, "magnetic_order": "none"}, "notes_on_the_results": {"notes": ["The plasma frequency is 3.11 eV in the ab plane and 4.59 along c, with a root mean square of 3.67. On their own k-mesh, these sums have 0.35 states per eV and atom at the Fermi level.", "The resistivity times λ is 31.6 × 10⁻¹⁶ Ω m² in the ab plane and 18.1 along c, with a harmonic mean of 25.3.", "The remaining notes are on the crystal's structure and ground state.", "Spin–orbit coupling takes the ground state's density of states at the Fermi level from 0.35 to 0.27 per eV per atom."]}, "run_times": {"this_property": ["r²SCAN+rVV10 single point with band energies, 2 runs (5 atoms, 288 k-points): 17 s (bands at 60 k-points) and 18 s (bands at 153 k-points) on 4 vCPUs (AMD EPYC).", "r²SCAN+rVV10 single point with band energies, 3 runs (5 atoms, 288 k-points): from 10 s (bands at 338 k-points) to 11 s (bands at 320 k-points) on 16 vCPUs (AMD EPYC), summing to 32 s.", "BoltzTraP2, band interpolation and Boltzmann transport, 3 runs (5 atoms, 4 bands): from 5 s (60 irreducible k-points) to 5 s (338 irreducible k-points) on 4 vCPUs (AMD EPYC), summing to 15 s.", "Together these used 12 vCPU-minutes."]}}